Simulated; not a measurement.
{"formula": "RuPS", "space_group": "P2_1/c", "property": "point defect", "of": {"defect": "Se on S's site"}, "method": {"name": "HSE06 supercell at one k-point, with the atoms held where r²SCAN left them after a search in PBEsol, and corrected for its size", "program": "VASP 6.6.1, with our DFT code for the band gap and the permittivities, and pydefect 0.10.1 for the correction"}, "notes": ["Charges from +2 to −2 were calculated, in a supercell of 72 atoms whose images lie 11.0 Å apart. There, at one mean-value k-point, away from Γ, VASP relaxed 15 defect structures with PBEsol, and then, with r²SCAN, the best at each charge that the defect held. A relaxation stops, often at its first step in the second functional, once it is predicted to gain under 4 meV more in the first or 8 meV in the second, and that gain is counted. One that runs out of steps may have up to 50 meV left. The size correction (after Kumagai and Oba) uses a static permittivity of 22 to 25 by axis.", "An electron that might trap itself beside it wasn't sought. Only the nearest neighbours are listed, so longer bonds may be left out."], "caution": "Some of these results are doubtful; see the notes after them.", "values": {"host_band_gap_eV": 1.24, "stable_charges": [0], "transition_levels": []}, "structure": {"cell": {"a": 5.747, "b": 5.772, "c": 5.812, "beta": 110.7}, "sites": [["Ru", "4e", 0.226, 0.0023, 0.2073], ["P", "4e", 0.3489, 0.1216, 0.6278], ["S", "4e", 0.1646, 0.6211, 0.309]], "relaxed_in": "r²SCAN", "starting_structure": "a calculated one from the Materials Project"}, "ground_state": {"method": "r²SCAN", "program": "our DFT code", "energy_above_hull_meV_per_atom": 92, "magnetic_order": "none"}, "notes_on_the_results": {"notes": ["VASP then ran HSE06 on two of the defect's structures and on the perfect cell, with the atoms held. Those are the states that were stable in r²SCAN or might become so, and the hybrid hasn't tested any other charge. The valence-band top is the perfect cell's highest level, moved by r²SCAN's step from its k-point to the true top, and the gap of 1.2 eV is HSE06's by our DFT code.", "The defect is neutral at every Fermi level, with no level found in the gap. No positive state was found to be stable in the gap. No negative state was found to be stable in the gap (though the crossing (0/−1) lies only 0.10 eV inside the conduction band).", "Counting from the valence-band top, the study from r²SCAN's energies, in the same gap, has no level in the gap.", "At a charge of 0, it has 1 P at 2.31 Å and 3 Ru at 2.39 Å, where S had 1 P at 2.23 Å and 3 Ru at 2.33 Å.", "At a charge of −1, HSE06 leaves a force of 0.7 eV/Å, net of any in the perfect cell, on an atom of a localised state that misses being stable by 0.10 eV, so that state might gain up to some tenths of an eV by relaxing.", "The remaining notes are on the crystal's structure and ground state.", "The crystal lies 92 meV per atom above another structure of this formula, one from our own calculations in space group P2_1/c too but with its atoms arranged differently.", "At its size, the gap in r²SCAN is typically 20 to 40% too narrow, by our tests, and can be under half the real one."], "on_the_method": {"known_error": "This sort of defect wasn't checked systematically, but donors' levels deeper than 0.1 eV were 0.3 eV from measured ones on average, and anion vacancies' 0.5 eV."}}, "run_times": {"this_property": ["Our DFT code, r²SCAN single point (12 atoms, 48 k-points): 8 s on 4 vCPUs (AMD EPYC).", "Our DFT code, HSE06 single point with band energies (12 atoms, 90 k-points, bands at 5 k-points): 2.1 min on 16 vCPUs (AMD EPYC).", "Our DFT code, r²SCAN single point with band energies (12 atoms, 96 k-points, bands at 4 k-points): 9 s on 4 vCPUs (AMD EPYC).", "Our DFT code, r²SCAN DFPT Γ-point phonons, permittivity and Born charges with their ground state (12 atoms, 150 k-points, further k-points of its own for the field's response): 54 s on 16 vCPUs (AMD EPYC).", "pydefect, finite-size charge corrections, 15 runs: 2 to 3 s each on 4 vCPUs (Intel Xeon), summing to 31 s.", "Its runs, timed or not, include those on the perfect crystal, and the semilocal search for the defect's structures."]}}